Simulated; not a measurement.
{"formula": "AgAlO2", "space_group": "Pna2_1", "property": "Raman spectrum", "method": {"name": "harmonic modes at Γ, from force constants, Born charges and Raman tensors by perturbation theory in r²SCAN, with Placzek's formula for a powder's areas at 532 nm and 300 K, off resonance", "program": "The DFT code, with our own scripts for the modes, their symmetries and their areas", "known_error": "In our tests on 40 insulators, half of 110 measured Raman lines were met within 1.4%, and nine in ten within 7%; the line of largest area was the one that is measured strongest in 8 of 10 crystals (whose spectra we took from memory), and no efficiency was set against a measured one."}, "notes": ["Strongest means of largest area. Widths aren't calculated, and a narrow line may stand taller.", "Only a few kinds of bond are examined in naming a mode's motion, so it may also stretch others.", "Stability away from Γ wasn't calculated.", "The remaining notes are on the crystal's structure and ground state.", "A real form can lie above another if it is made at high pressure or temperature. DFT can also misrank two forms, as r²SCAN puts rutile above anatase, and hcp Co above bcc.", "r²SCAN puts Cu's and Ag's filled d levels too high, so such a compound's gap is typically 0.8 to 1.5 eV too narrow, and can close."], "caution": "Some of these results are doubtful; see the notes after them.", "values": {"lines_allowed_by_symmetry": 45, "strongest_line_cm-1": 130, "strongest_line_percent_of_area": 21, "strongest_line_efficiency_1e-9_per_cm_per_sr": 19, "total_efficiency_1e-9_per_cm_per_sr": 92, "lines": [{"frequency_cm-1": 49, "symmetry": "A1", "area_percent_of_strongest": null, "kinetic_energy_and_motion": "Ag 94%"}, {"frequency_cm-1": 53, "symmetry": "A2", "area_percent_of_strongest": "<1", "kinetic_energy_and_motion": "Ag 91%"}, {"frequency_cm-1": 64, "symmetry": "A2", "area_percent_of_strongest": "<1", "kinetic_energy_and_motion": "Ag 89%"}, {"frequency_cm-1": 65, "symmetry": "A1", "area_percent_of_strongest": 54, "kinetic_energy_and_motion": "Ag 92%"}, {"frequency_cm-1": 66, "symmetry": "B2", "area_percent_of_strongest": 13, "kinetic_energy_and_motion": "Ag 97%"}, {"frequency_cm-1": 67, "symmetry": "B1", "area_percent_of_strongest": "<1", "kinetic_energy_and_motion": "Ag 87%"}, {"frequency_cm-1": 74, "symmetry": "B1", "area_percent_of_strongest": "<1", "kinetic_energy_and_motion": "Ag 95%"}, {"frequency_cm-1": 78, "symmetry": "A2", "area_percent_of_strongest": 5, "kinetic_energy_and_motion": "Ag 98%"}, {"frequency_cm-1": 79, "symmetry": "B2", "area_percent_of_strongest": 6, "kinetic_energy_and_motion": "Ag 99%"}, {"frequency_cm-1": 103, "symmetry": "B1", "area_percent_of_strongest": 11, "kinetic_energy_and_motion": "Ag 37%, O 36%, Al 27%"}, {"frequency_cm-1": 130, "symmetry": "A1", "area_percent_of_strongest": 100, "kinetic_energy_and_motion": "O 37%, Ag 33%, Al 31%"}, {"frequency_cm-1": 158, "symmetry": "B2", "area_percent_of_strongest": 42, "kinetic_energy_and_motion": "Ag 35%, Al 34%, O 31%"}, {"frequency_cm-1": 184, "symmetry": "A2", "area_percent_of_strongest": 5, "kinetic_energy_and_motion": "O 63%, Al 30%"}, {"frequency_cm-1": 194, "symmetry": "A1", "area_percent_of_strongest": 34, "kinetic_energy_and_motion": "O 44%, Al 44%"}, {"frequency_cm-1": 206, "symmetry": "A2", "area_percent_of_strongest": 31, "kinetic_energy_and_motion": "O 74%, Al 17%"}, {"frequency_cm-1": 231, "symmetry": "B1", "area_percent_of_strongest": 7, "kinetic_energy_and_motion": "O 71%, Al 17%"}, {"frequency_cm-1": 242, "symmetry": "B2", "area_percent_of_strongest": 1, "kinetic_energy_and_motion": "O 85%"}, {"frequency_cm-1": 249, "symmetry": "A1", "area_percent_of_strongest": 43, "kinetic_energy_and_motion": "O 96%"}, {"frequency_cm-1": 269, "symmetry": "A2", "area_percent_of_strongest": 5, "kinetic_energy_and_motion": "O 52%, Al 44%"}, {"frequency_cm-1": 283, "symmetry": "B1", "area_percent_of_strongest": "<1", "kinetic_energy_and_motion": "O 81%, Al 16%"}, {"frequency_cm-1": 306, "symmetry": "A1", "area_percent_of_strongest": 9, "kinetic_energy_and_motion": "O 70%, Al 27%"}, {"frequency_cm-1": 310, "symmetry": "B2", "area_percent_of_strongest": 7, "kinetic_energy_and_motion": "O 97%"}, {"frequency_cm-1": 338, "symmetry": "B1", "area_percent_of_strongest": 5, "kinetic_energy_and_motion": "O 64%, Al 36%"}, {"frequency_cm-1": 342, "symmetry": "A2", "area_percent_of_strongest": "<1", "kinetic_energy_and_motion": "O 96%"}, {"frequency_cm-1": 383, "symmetry": "A1", "area_percent_of_strongest": 4, "kinetic_energy_and_motion": "O 58%, Al 42%"}, {"frequency_cm-1": 387, "symmetry": "B2", "area_percent_of_strongest": 2, "kinetic_energy_and_motion": "O 67%, Al 33%"}, {"frequency_cm-1": 403, "symmetry": "A2", "area_percent_of_strongest": 5, "kinetic_energy_and_motion": "O 69%, Al 31%"}, {"frequency_cm-1": 415, "symmetry": "B2", "area_percent_of_strongest": 3, "kinetic_energy_and_motion": "O 78%, Al 22%"}, {"frequency_cm-1": 416, "symmetry": "B1", "area_percent_of_strongest": 3, "kinetic_energy_and_motion": "O 75%, Al 25%"}, {"frequency_cm-1": 433, "symmetry": "A1", "area_percent_of_strongest": 40, "kinetic_energy_and_motion": "O 95%"}, {"frequency_cm-1": 471, "symmetry": "A2", "area_percent_of_strongest": 2, "kinetic_energy_and_motion": "Al 55%, O 45%"}, {"frequency_cm-1": 509, "symmetry": "B1", "area_percent_of_strongest": "<1", "kinetic_energy_and_motion": "O 59%, Al 41%"}, {"frequency_cm-1": 581, "symmetry": "B2", "area_percent_of_strongest": 13, "kinetic_energy_and_motion": "Al 79%, O 21%; stretches Al–O"}, {"frequency_cm-1": 582, "symmetry": "A1", "area_percent_of_strongest": 4, "kinetic_energy_and_motion": "Al 75%, O 25%; stretches Al–O"}, {"frequency_cm-1": 600, "symmetry": "B2", "area_percent_of_strongest": 1, "kinetic_energy_and_motion": "Al 73%, O 27%; stretches Al–O"}, {"frequency_cm-1": 623, "symmetry": "B1", "area_percent_of_strongest": 2, "kinetic_energy_and_motion": "Al 70%, O 29%; stretches Al–O"}, {"frequency_cm-1": 624, "symmetry": "A2", "area_percent_of_strongest": 6, "kinetic_energy_and_motion": "Al 67%, O 33%; stretches Al–O"}, {"frequency_cm-1": 810, "symmetry": "B2", "area_percent_of_strongest": 2, "kinetic_energy_and_motion": "O 85%, Al 15%; stretches Al–O"}, {"frequency_cm-1": 815, "symmetry": "A1", "area_percent_of_strongest": 11, "kinetic_energy_and_motion": "O 72%, Al 28%; stretches Al–O"}, {"frequency_cm-1": 818, "symmetry": "B1", "area_percent_of_strongest": 2, "kinetic_energy_and_motion": "O 73%, Al 27%; stretches Al–O"}, {"frequency_cm-1": 838, "symmetry": "B2", "area_percent_of_strongest": 2, "kinetic_energy_and_motion": "O 88%; stretches Al–O"}, {"frequency_cm-1": 841, "symmetry": "A2", "area_percent_of_strongest": "<1", "kinetic_energy_and_motion": "O 79%, Al 21%; stretches Al–O"}, {"frequency_cm-1": 846, "symmetry": "A2", "area_percent_of_strongest": "<1", "kinetic_energy_and_motion": "O 74%, Al 26%; stretches Al–O"}, {"frequency_cm-1": 847, "symmetry": "A1", "area_percent_of_strongest": 3, "kinetic_energy_and_motion": "O 73%, Al 27%; stretches Al–O"}, {"frequency_cm-1": 870, "symmetry": "B1", "area_percent_of_strongest": "<1", "kinetic_energy_and_motion": "O 81%, Al 19%; stretches Al–O"}], "optical_modes_by_where_symmetry_allows_them": {"Raman": "12A2", "Raman and infrared": "11A1 + 11B1 + 11B2"}, "mean_electronic_permittivity": 3.85}, "structure": {"cell": {"a": 5.395, "b": 6.97, "c": 5.417}, "sites": [["Ag", "4a", 0.053, 0.135, 0], ["Al", "4a", 0.0643, 0.6245, -0.0002], ["O", "4a", 0.0313, 0.5682, 0.3145], ["O", "4a", 0.1217, 0.1735, 0.4355]], "relaxed_in": "r²SCAN", "starting_structure": "a measured one from the Crystallography Open Database"}, "ground_state": {"method": "r²SCAN", "program": "dft", "energy_above_hull_meV_per_atom": 83, "magnetic_order": "none"}, "notes_on_the_results": {"notes": ["Its lines under 50 cm⁻¹ aren't counted among the strongest, in the shares or in the efficiencies. They lie close to the laser's own line, and their areas go nearly as the inverse square of an unsure frequency. As calculated, and in percent of the strongest line above 50 cm⁻¹, the area is 37 at 49 cm⁻¹.", "In the vibration at 130 cm⁻¹, with the largest move of an atom taken as 0.1 Å, the first-order changes of length include −0.04 to +0.13 Å for Ag–O (2.34 to 2.50 Å long, and changing most at 2.40).", "With a least direct gap of only 1.49 eV in r²SCAN, the Raman strengths are rough, and in our test a gap of 1.2 eV gave ZnO the wrong strongest line. They grow fast as a gap narrows, so any error in the gap shows in them, and a laser of 2.33 eV that is near the real gap, or above it, gives other strengths, by resonance.", "Polar modes are given at their transverse frequencies, with only the Raman area that is scattered within about 15 cm⁻¹ of those. Their longitudinal and oblique waves scatter at other frequencies, up to 911 cm⁻¹, and are left out of the lines, the total and the shares.", "The remaining notes are on the crystal's structure and ground state.", "The crystal lies 83 meV per atom above another structure of this formula, a measured one (COD 1509232) in space group P6_3/mmc."]}, "run_times": {"this_property": ["r²SCAN DFPT Γ-point phonons, permittivity and Born charges with their ground state (16 atoms, 96 k-points, further k-points of its own for the field's response): 84 s on 16 vCPUs (AMD EPYC).", "r²SCAN DFPT Raman tensors and χ⁽²⁾ with their ground state (16 atoms, 100 k-points, 180-point k-mesh for the density and further k-points of its own for the field's response): 3.3 min on 16 vCPUs (AMD EPYC).", "Together these used 75 vCPU-minutes."]}}